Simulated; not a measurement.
{"material": "amorphous Ta₅₈Ge₃₁Al₁₁ oxide", "nominal_atomic_percent": {"Al": 3.4, "Ge": 9.58, "O": 69.09, "Ta": 17.93}, "how_its_cells_were_made": "The learned potential PET-MAD-S 1.6 cooled 6 melts of about 100 atoms (starting temperature 3900 to 4300 K) at 87 to 94 K/ps, with its pressure corrected to DFT's, to 45% of their starting temperature, and then to 300 K in a few ps. VASP, in r²SCAN+rVV10 without spin, then relaxed each glass's atoms and volume at 0 K. Springs kept the hot anions from pairing. So fast a quench leaves more disorder than a real glass has, and the composition may really crystallise or unmix.", "cell": "Number 6 of 6. One cell's values scatter about the glass's.", "atoms_in_the_cell": {"Al": 4, "Ge": 9, "O": 69, "Ta": 18}, "structure": {"method": "A learned potential's quench, last relaxed in r²SCAN+rVV10 by our DFT code.", "cubic_cell_side_angstrom": 10.937, "positions_angstrom": {"Al": [[10.86, 2.17, 2.35], [8.04, 2.94, 0.62], [0.05, 3.29, 10.28], [2.94, 2.91, 2.84]], "Ge": [[9.31, 3.51, 4.72], [9.48, 9.57, 5.95], [1.36, 9.17, 6.89], [0.82, 6.4, 10.28], [8.45, 10.61, 8.7], [5.43, 7.57, 5.06], [6.32, 1.74, 9.73], [6.93, 10.12, 0.51], [0.1, 9.45, 10.05]], "O": [[2.71, 3.79, 9.58], [8.59, 10.35, 4.69], [1.24, 5.97, 8.54], [10.67, 7.76, 10.27], [3.0, 10.47, 2.78], [7.15, 6.26, 7.39], [8.25, 10.21, 1.75], [0.98, 6.31, 1.2], [10.63, 5.06, 10.52], [10.13, 3.2, 6.24], [4.94, 6.26, 1.39], [0.91, 9.02, 3.72], [0.21, 10.19, 5.93], [4.93, 4.67, 7.58], [2.66, 6.3, 10.46], [7.53, 1.29, 8.49], [0.53, 5.38, 5.23], [8.73, 4.58, 1.22], [6.97, 8.31, 0.79], [0.95, 1.78, 10.18], [0.84, 9.43, 8.49], [8.42, 4.97, 4.92], [2.52, 4.68, 6.95], [6.81, 3.43, 10.11], [4.72, 1.91, 9.25], [4.37, 2.46, 6.31], [3.24, 0.97, 0.36], [9.82, 5.9, 7.26], [5.06, 8.66, 3.72], [2.89, 3.72, 4.41], [5.0, 5.5, 9.77], [5.48, 8.02, 9.55], [1.61, 1.72, 2.76], [1.19, 9.98, 0.37], [10.52, 0.68, 3.45], [8.54, 9.35, 7.42], [6.73, 3.32, 1.9], [9.66, 7.88, 5.43], [2.48, 1.16, 7.98], [3.2, 8.22, 1.28], [2.3, 6.62, 3.37], [5.71, 3.97, 4.61], [2.26, 0.61, 5.26], [5.06, 10.74, 7.73], [3.47, 9.63, 9.71], [7.11, 7.25, 4.81], [0.04, 3.5, 8.41], [10.3, 6.41, 3.14], [4.76, 0.06, 5.02], [9.14, 1.86, 1.78], [0.36, 3.39, 1.15], [9.58, 10.38, 10.05], [4.44, 1.94, 2.96], [3.51, 7.22, 8.01], [9.66, 0.77, 7.68], [7.44, 5.95, 10.03], [6.99, 1.15, 0.31], [8.1, 2.27, 4.27], [3.03, 9.64, 6.87], [10.42, 3.64, 3.36], [5.48, 8.42, 6.57], [6.59, 0.63, 3.23], [7.78, 3.68, 7.66], [1.31, 7.62, 6.1], [7.03, 10.05, 9.68], [9.27, 2.71, 10.05], [3.01, 4.36, 1.83], [4.39, 6.18, 5.19], [5.25, 10.23, 1.26]], "Ta": [[6.59, 4.88, 8.66], [10.4, 5.05, 1.73], [3.81, 0.72, 6.66], [4.53, 8.87, 8.14], [3.1, 9.95, 0.53], [8.55, 0.47, 3.1], [9.24, 2.54, 8.08], [3.01, 6.24, 1.58], [8.39, 6.48, 6.0], [2.74, 1.91, 9.7], [0.46, 4.92, 7.06], [6.17, 2.62, 3.43], [1.37, 10.88, 3.84], [4.07, 4.31, 5.66], [3.33, 5.46, 8.68], [6.08, 6.91, 10.93], [4.86, 10.47, 3.27], [0.75, 7.11, 4.27]]}}, "density": {"method": "The volume that VASP's r²SCAN+rVV10 gave after the learned potential's quench.", "known_error": "It was 4% from the measured density (root mean square) in 45 oxide glasses and dense films.", "g_per_cm3": 6.5}, "thermal_conductivity": {"method": "Calculated by the harmonic theory of Allen and Feldman, in r²SCAN+rVV10 without spin, by our plane-wave PAW DFT code. That relaxed the cell's atoms again at its volume, to 0.003 eV/Å, and found its force constants by perturbation theory, at 500 eV and Γ. They were interpolated to 4×4×4 wavevectors, with the long-ranged forces of the Born charges. A mode's diffusivity sums its couplings to the others by the heat flux, and we gave that sum's delta function a Gaussian's standard deviation of 1.2 meV, which is four spacings of the lower half of the modes. The modes have Bose–Einstein statistics, and the structure is frozen at every temperature. Anharmonicity, the long free paths of sound waves, any electrons' heat and a film's interfaces are left out.", "known_error": "It usually reads low, and it failed its check on films. For about 55 bulk oxide glasses at room temperature, it gave a median 0.8 of the measured value, and 0.65 to 1.1 for eight in ten. About a quarter of those were measured as diffusivities, which we multiplied by our own heat capacities. For 19 oxide and nitride films the median was 0.8 too, but that range was 0.5 to 1.6, and it predicted the changes between one laboratory's films no better than assuming none. In–Zn and In–Ga–Zn oxides read 0.45 to 0.75, and no oxide of Hf or Zr could be checked. Other temperatures are nearly unchecked, and the cold values can be much lower still, as Si₃N₄'s was at 100 K.", "at_300_k_w_per_m_k": 0.684, "along_x_y_and_z_at_300_k_w_per_m_k": [0.639, 0.725, 0.689], "by_temperature_w_per_m_k": {"100 K": 0.348, "150 K": 0.473, "200 K": 0.564, "250 K": 0.633, "300 K": 0.684, "400 K": 0.753, "500 K": 0.794, "600 K": 0.819}}, "dielectric_response": {"method": "Perturbation theory in r²SCAN+rVV10 by our DFT code, on a shifted 2×2×2 mesh, with the ions' part from the harmonic modes at Γ. One soft mode can dominate that part in a cell.", "known_error": "These weren't themselves checked against measurements. In 356 oxide cells both constants were a median 2% above those of a method in VASP, whose static constant erred by about 25% against measured oxides. That one was 1.6 to 1.8 times too high for five of nine films with much La or Zr, and only 0.4 to 0.6 of the four highest measured constants, those of Nb₂O₅, SrTa₂O₆, LaLuO₃ and a bismuth borate.", "electronic_dielectric_constant": 3.87, "static_dielectric_constant": 14.1, "mean_born_charges_e": {"Al": 3.31, "Ge": 3.79, "O": -2.24, "Ta": 5.97}}, "run_times": ["r²SCAN+rVV10 relaxation, perturbation theory with a field and Allen–Feldman sums in our DFT code (100 atoms): 542 s on 16 vCPUs (AMD EPYC)."]}